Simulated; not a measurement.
{"formula": "K2AuCl4", "space_group": "P4/mmm", "property": "magnetic ground state among collinear orders", "method": {"name": "r²SCAN+rVV10", "program": "dft", "known_error": "On insulators without a U in our tests, it told rightly whether a magnet has a net moment or is an antiferromagnet in 124 of 135, missed measured ordered moments by 0.4 μB on average, and gave an order to 9 of 22 that really have none. Its competing phases and elements may have used any of our builds. Put on one zero, their energies agreed within 0.13 meV per atom in nine of ten, but about one magnetic run in fifty ended in another state."}, "notes": ["The moments are spins alone, and a site's is that within a sphere whose radius is about 0.4 of its atom's shortest bond.", "The values with spin–orbit coupling rest on a further run, with no atom moved and the spins started along c. All the others leave it out.", "Without a U, the gap in r²SCAN+rVV10 of a compound with moments on an open d shell can be several times too narrow."], "caution": "Some of these results are doubtful; see the notes after them.", "values": {"magnetic_order": "antiferromagnetic", "kind_of_order_is_decided_in_this_method": true, "net_moment_μB_per_formula_unit": 0.0, "site_moments_μB": {"Au": [0.4, -0.4], "Cl": [0.11, -0.11]}, "with_spin_orbit": {"sizes_of_spin_moments_μB": {"Au": 0.41}}, "without_it_on_the_same_k_points": {"sizes_of_spin_moments_μB": {"Au": 0.4}}, "list_of_orders": [{"order": "the ground state's order (spins opposed in all of the Au–Au pairs at 3.95 Å and all at 7.15 Å)", "energy_meV_per_magnetic_atom": -36}, {"order": "spins opposed in none of the Au–Au pairs at 3.95 Å and all at 7.15 Å", "energy_meV_per_magnetic_atom": -35}, {"order": "spins opposed in all of the Au–Au pairs at 3.95 Å and half at 7.15 Å", "energy_meV_per_magnetic_atom": -19.5}, {"order": "spins opposed in none of the Au–Au pairs at 3.95 Å and half at 7.15 Å", "energy_meV_per_magnetic_atom": -18.2}, {"order": "parallel spins", "energy_meV_per_magnetic_atom": 0}]}, "structure": {"cell": {"a": 7.154, "c": 3.945}, "sites": [["K", "2e", 0, 0.5, 0.5], ["Au", "1a", 0, 0, 0], ["Cl", "4j", 0.2405, 0.2405, 0]], "relaxed_in": "r²SCAN+rVV10", "starting_structure": "a calculated one from the Alexandria database"}, "ground_state": {"method": "r²SCAN+rVV10", "program": "dft", "energy_above_hull_meV_per_atom": 29}, "notes_on_the_results": {"notes": ["By their coarse meshes of k-points, the list's energies can be several meV off.", "Spins are opposed in all of the Au–Au pairs at 3.95 Å. The spins form alternating (111) layers, 3.1 Å apart.", "This is the lowest state found from seven collinear starts. The list's distances and energies, per Au, are from rougher runs with fewer k-points, on the structure relaxed from parallel spins. With the full k-points, and relaxed only where that promised a gain, this state lies 36 meV per Au below parallel spins. Relaxing this order promised next to no gain, so its structure is the one to which the parallel start relaxed. The list leaves out further states, from −1.6 up. In the list, the state at 0 is a metal."]}}